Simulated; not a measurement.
{"formula": "CsPbI3", "space_group": "Pnma", "property": "relaxed structure and ground state", "method": {"name": "vdW-DF3-opt2", "program": "VASP 6.6.1", "in_general": "The crystal is relaxed with density functional theory in VASP, a plane-wave PAW code, using vdW-DF3-opt2, a nonlocal van der Waals functional, with spin. DFT starts from a learned potential's guess (PET-MAD or PET-OMat) where that lies near the starting structure, and from the starting structure too where the guess goes far. A few collinear magnetic orders are tried wherever a moment survives, and the relaxation keeps the starting symmetry unless such an order lowers it. All this is at 0 K, for perfectly ordered crystals, without zero-point energy, spin–orbit coupling or a Hubbard U. VASP gives the energies, forces and stresses, and our own optimiser moves the atoms and the cell, with the stress corrected for the finite cutoff.", "caveats": ["Spin–orbit coupling, which is left out, may narrow this gap. In our tests on 186 insulators with lead, pooled over methods from PBE and r²SCAN to hybrids and G₀W₀, it took 0.3 eV off the gap in the median, and up to 1.4.", "Two forms have this group. This is the black perovskite, and the yellow form is calculated apart."]}, "structure": {"cell": {"a": 9.144, "b": 12.468, "c": 8.096}, "sites": [["Cs", "4c", 0.0986, 0.25, 0.4518], ["Pb", "4a", 0, 0, 0], ["I", "4c", 0.4961, 0.25, 0.5888], ["I", "8d", 0.1857, 0.5414, 0.6687]], "relaxed_in": "vdW-DF3-opt2", "starting_structure": "a measured one from the Crystallography Open Database", "before_relaxation": {"space_group": "Pnma", "cell": {"a": 8.864, "b": 12.484, "c": 8.578}, "sites": [["Cs", "4c", 0.0616, 0.25, 0.4799], ["Pb", "4a", 0, 0, 0], ["I", "4c", 0.497, 0.25, 0.5646], ["I", "8d", 0.1987, 0.5327, 0.6955]]}}, "values": {"volume_Å3_per_atom": 46.15, "density_g_per_cm3": 5.19, "formation_energy_eV_per_atom": -1.022, "band_gap_eV": 1.8, "least_direct_gap_eV": 1.8, "magnetic_order": "none"}, "measured": ["Measured at 295 K: a = 8.864 Å, b = 12.484 Å and c = 8.578 Å (Straus et al., Journal of the American Chemical Society, 2019; COD 4127359). The relaxed volume is 2.8% smaller. In the measured cell, the relaxed fractional coordinates put the farthest atom 0.41 Å from its measured place."], "notes_on_the_results": {"notes": ["Relaxed CsPbI₃: space group Pnma, 20 atoms in the primitive cell, 46.15 Å³ per atom, 5.19 g/cm³", "Neighbours: Cs has 9 I at 3.80 to 4.48 Å. Pb has 6 I (2 at 3.20 and 4 at 3.22 Å) [PbI₆ octahedron, angles 85 to 95°]. I1 has 2 Pb at 3.20 Å (154° apart) and 3 Cs (1 at 3.80, 1 at 3.84 and 1 at 4.48 Å). I2 has 2 Pb at 3.22 Å (143° apart) and 3 Cs (1 at 3.80, 1 at 3.99 and 1 at 4.11 Å).", "DFT ends in this structure both from the starting structure and from a learned potential's guess.", "Formation energy: −1.022 eV per atom, from bcc Cs (space group Im-3m), fcc Pb (space group Fm-3m) and solid I₂ (space group Cmce).", "Magnetism: no moments survive from a start with parallel spins.", "Band gap (vdW-DF3-opt2): 1.80 eV, direct, at Γ. Spin–orbit coupling, which is left out, may narrow this gap. In our tests on 186 insulators with lead, pooled over methods from PBE and r²SCAN to hybrids and G₀W₀, it took 0.3 eV off the gap in the median, and up to 1.4."]}, "run_times": {"this_calculation": ["VASP, vdW-DF3-opt2 single point, 2 runs (20 atoms, 8 k-points, spin-polarised, light settings): 3.4 to 3.8 min each on 32 vCPUs (AMD EPYC).", "The learned potential PET-OMat, finite-difference Hessian to precondition DFT's relaxation, 4 runs (20 atoms): 7 to 9 s each on 4 vCPUs (Intel Xeon), summing to 32 s.", "VASP, vdW-DF3-opt2 relaxation, 4 runs (20 atoms): from 4.5 min (4 k-points, 3 steps) to 8.6 min (4 k-points, 8 steps) on 32 vCPUs (AMD EPYC), summing to 28 min.", "VASP, vdW-DF3-opt2 single point with band energies (20 atoms, 12 k-points, bands at 51 k-points): 6.4 min on 32 vCPUs (AMD EPYC).", "Together these used 22 vCPU-hours."]}}